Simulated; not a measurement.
{"formula": "NaBaB9O15", "space_group": "R3c", "property": "relaxed structure and formation energy", "method": {"name": "r²SCAN", "program": "dft", "known_error": "On oxides and halides in our tests, it missed measured formation enthalpies by 0.07 eV per atom and volumes by 1% on average. Its competing phases and elements may have used one too. Put on one zero, their energies agreed within 0.13 meV per atom in nine of ten, but about one magnetic run in fifty ended in another state."}, "notes": ["A learned potential took the relaxation's first steps, and DFT finished it. No distortion of lower symmetry was looked for, except any that an order of spins or orbitals brings, so the crystal may be unstable against one.", "The hull is built from a list of measured and predicted phases of these elements, in the same method. Most of those were relaxed by a learned potential and then loosely by DFT, which in a few left the potential's cell as it was.", "A label such as B1 counts that element's sites, in the structure's order.", "The formation energy is relative to bcc Na, bcc Ba, α-rhombohedral B and O₂ molecules.", "Our list of phases has no other structure of this formula, so none was compared.", "The gap in r²SCAN is typically 20 to 30% too narrow, by our tests."], "values": {"formation_energy_eV_per_atom": -2.695, "energy_above_hull_meV_per_atom": 0, "cohesive_energy_eV_per_atom": 6.6, "band_gap_eV": 6.11, "gap_is_direct": true, "least_direct_gap_eV": 6.11, "density_g_per_cm3": 2.66, "volume_Å3_per_atom": 11.96, "magnetic_order": "none", "dimensions_of_bonding": 3, "is_polar": true, "nearest_neighbours_Å": {"B–O": 1.35, "Na–O": 2.3, "Ba–O": 2.83}, "neighbours": {"Na": "6 O (3 at 2.30 and 3 at 2.47 Å)", "Ba": "9 O (3 at 2.83, 3 at 2.86 and 3 at 2.98 Å) [3 more O at 3.58 Å]", "B1 and B3": "3 O at 1.35 to 1.39 Å", "B2": "4 O at 1.47 Å", "O1, O2 and O3": "2 B at 1.35 to 1.47 Å (120 to 122° apart) and 1 Ba at 2.83 to 2.98 Å", "O4 and O5": "2 B at 1.36 to 1.47 Å (120° apart) and 1 Na at 2.30 to 2.47 Å"}, "shortest_distances_of_other_pairs_Å": {"Na–Ba": 3.84}, "lowest_mixture_of_other_formulas": [{"formula": "Ba2B10O17", "space_group": "P-1", "share_of_atoms": 0.558, "formation_energy_eV_per_atom": -2.769, "structure_is_from": "the Materials Project"}, {"formula": "Na2B8O13", "space_group": "P2_1/c", "share_of_atoms": 0.442, "formation_energy_eV_per_atom": -2.567, "structure_is_from": "the Materials Project"}], "energy_above_that_mixture_meV_per_atom": -16}, "measured": ["Measured: volume 11.88 Å³/atom (diffraction)."], "structure": {"cell": {"a": 11.117, "c": 17.438}, "sites": [["Na", "6a", 0, 0, -0.0001], ["Ba", "6a", 0, 0, 0.2202], ["B", "18b", 0.0557, 0.453, 0.0477], ["B", "18b", 0.1074, 0.3368, 0.7739], ["B", "18b", 0.1211, 0.3865, 0.1653], ["O", "18b", 0.0107, 0.256, 0.1598], ["O", "18b", 0.0837, 0.4078, 0.389], ["O", "18b", 0.0961, 0.5373, 0.9856], ["O", "18b", 0.1515, 0.4817, 0.1061], ["O", "18b", 0.2083, 0.434, 0.2265]], "relaxed_in": "r²SCAN", "before_relaxation": {"source": "a calculated one from the Materials Project", "space_group": "R3c", "cell": {"a": 11.097, "c": 17.432}, "sites": [["Na", "6a", 0, 0, 0], ["Ba", "6a", 0, 0, 0.2181], ["B", "18b", 0.0573, 0.4538, 0.0473], ["B", "18b", 0.1071, 0.3373, 0.774], ["B", "18b", 0.1221, 0.3879, 0.1657], ["O", "18b", 0.0114, 0.2571, 0.1603], ["O", "18b", 0.0819, 0.4062, 0.3884], ["O", "18b", 0.097, 0.5385, 0.9853], ["O", "18b", 0.1531, 0.4827, 0.1059], ["O", "18b", 0.2089, 0.4356, 0.2272]]}}, "notes_on_the_results": {"notes": ["Through its 6 O, Na shares edges with 3 B, and corners with 6 B. Through its 9 O, Ba shares edges with 3 B, and corners with 12 B. Through its 3 O, B1 shares corners with 1 Na, 2 Ba and 3 B (B–O–B 120 to 122°). Through its 4 O, B2 shares an edge with 1 Ba, and corners with 1 Na, 1 Ba and 4 B (B–O–B 120 to 122°). Through its 3 O, B3 shares an edge with 1 Na, and corners with 1 Ba and 3 B (B–O–B 120°).", "The relaxed crystal is itself among the listed phases, one from the Materials Project, and the Materials Project or the COD lists a sample in its space group.", "No moments survive from a start with parallel spins.", "The band gap is direct, at Γ."]}, "run_times": {"relaxation_and_ground_state": ["The learned potential PET-MAD, first guess at the structure, which DFT may not use (52 atoms): 20 s on 4 vCPUs (Intel Xeon).", "r²SCAN single point, 2 runs (52 atoms): 24 s (3×3×3 k-mesh, spin-polarised) and 25 s (80 k-points) on 16 vCPUs (AMD EPYC).", "r²SCAN relaxation (52 atoms, 3×3×3 k-mesh, 5 steps): 21 s on 16 vCPUs (AMD EPYC).", "r²SCAN single point with band energies, 2 runs (52 atoms, 3×3×3 k-mesh): 15 s (bands at 4 k-points) and 31 s (bands at 27 k-points) on 16 vCPUs (AMD EPYC).", "Together these used 32 vCPU-minutes."]}}